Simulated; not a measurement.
{"material": "amorphous Ga₀.₉Si₀.₁O₁.₅₅ on Si", "family": "amorphous insulators on silicon, germanium and other cubic channels", "design": {"channel": "Si", "host": "Ga", "guest": "Si", "share": 0.1, "nitrogen": 0}, "what": "one periodic stack of amorphous Ga₀.₉Si₀.₁O₁.₅₅ and Si(001), with two interfaces", "formula": "Ga48O98Si93", "method": "A stack is periodic, with two abrupt interfaces on Si(001), and has no native oxide, interlayer, hydrogen or fixed charge. The insulator has just enough extra anions to take the electrons of the faces' cut bonds. The insulator was melted and quenched between the faces by the learned potential PET-MAD, with every mass set to 25 u, under restraints that keep the channel whole, its back bonds free of anions, the anions apart and the film unpolarised. Then r²SCAN relaxed it for up to about eight steps at one k-point, with the channel's inner planes held, and lined up the two sides by the potentials at their atoms. The insulator's edges are medians over 6 cells of the glass alone, which PET-MAD quenched and r²SCAN relaxed. They are from PBE0 with 1/ε∞ of exact exchange, in one snapshot of PET-MAD's zero-point and 300 K vibrations. The channel's edges are HSE06's at r²SCAN's lattice, with the valence edge raised as spin–orbit coupling raises r²SCAN's. The code is our DFT code, but for the channel's lattice and spin–orbit shift and the glass's ε∞, which are VASP's.", "check_against_measurements": {"summary": "This method failed its check, against internal photoemission from one group on 12 channels and photoemission from seven groups on silicon. Between channels, a change in the insulator's conduction edge over the channel's valence edge was 0.68 eV off (root mean square), where 0.5 was allowed and predicting no change gives 0.70. A change of insulator was 0.69 eV off for electrons, against 0.64, and 0.87 for holes, against 0.92. Without silica, both were about twice as far off as predicting no change. Against internal photoemission, the conduction edges of insulators other than silica lay 0.5 eV too low on silicon, on average, and 0.5 eV too high on germanium. Barriers for holes were 0.7 eV too high on average, and Al₂O₃'s and HfO₂'s on silicon 0.9 to 2.3 eV too high. Nine of the alloy channels weren't compared, SiGe among them. The channel's gap, which the barrier for electrons subtracts, is unchecked, as are the density, the permittivity and the bonds.", "properties": {}}, "caveats": ["The potential feels no long-range field, and it sets where the ions near the interface end up, and so the interface's dipole. Melting eight pairs again in r²SCAN moved their mean barriers by up to 0.7 eV, and the standard errors leave that out.", "A stack has a gap if r²SCAN gives it over 0.3 eV at its one k-point. The others are averaged in, and the mean is unsound if they are the majority.", "By our own rule, a cell is partly crystallised if its cations' strongest Bragg peak is over half a perfect crystal's. Glassy ones have 0.15 to 0.4 of it, and some lie between.", "The hybrid's gaps of these glasses can miss those of real films by about 2 eV either way. Silica's is 9.9 eV against a measured 8.9 (Afanas'ev and Stesmans, 2000)."], "this_stack": {"electron_barrier_ev": null, "hole_barrier_ev": null, "r2scan_gap_at_one_k_point_ev": 0.017}, "mean_of_all_stacks": {"electron_barrier_ev": null, "hole_barrier_ev": null, "percent_with_a_gap": 0.0}, "partly_crystallised": false, "strongest_bragg_peak_of_the_cations": 0.247, "mean_atom_of_the_channel_faces": {"bonds_to_insulator_anions": 2.062, "bonds_to_insulator_cations": 0.0, "bonds_along_the_face": 0.0, "share_with_under_four_bonds": 0.0}, "largest_force_left_ev_angstrom": 0.03, "quench_ps": 14.4, "structure_from_learned_potential": {"lattice_angstrom": [[10.88, 0.0, 0.0], [0.0, 10.88, 0.0], [0.0, 0.0, 33.112]], "sites_fractional": [["Si", 0.9826, 0.9774, 0.4131], ["Si", 0.2805, 0.273, 0.4102], ["Si", 0.0255, 0.509, 0.4124], ["Si", 0.2185, 0.7297, 0.415], ["Si", 0.5095, 0.0143, 0.4117], ["Si", 0.7278, 0.2136, 0.4177], ["Si", 0.4852, 0.4822, 0.4123], ["Si", 0.7724, 0.7717, 0.4141], ["Si", 0.1315, 0.3742, 0.3693], ["Si", 0.3775, 0.1254, 0.369], ["Si", 0.1221, 0.8715, 0.3706], ["Si", 0.3737, 0.6284, 0.3733], ["Si", 0.6298, 0.3692, 0.3741], ["Si", 0.8751, 0.1227, 0.3727], ["Si", 0.6248, 0.8728, 0.3718], ["Si", 0.8765, 0.6214, 0.3734], ["Si", 0.9993, 0.2492, 0.3304], ["Si", 0.2484, 0.9988, 0.3298], ["Si", 0.9971, 0.747, 0.3293], ["Si", 0.2532, 0.5033, 0.329], ["Si", 0.5039, 0.2514, 0.3291], ["Si", 0.7494, 0.9999, 0.3298], ["Si", 0.4991, 0.7497, 0.3303], ["Si", 0.7507, 0.498, 0.3313], ["Si", 0.125, 0.125, 0.2875], ["Si", 0.375, 0.375, 0.2875], ["Si", 0.125, 0.625, 0.2875], ["Si", 0.375, 0.875, 0.2875], ["Si", 0.625, 0.125, 0.2875], ["Si", 0.875, 0.375, 0.2875], ["Si", 0.625, 0.625, 0.2875], ["Si", 0.875, 0.875, 0.2875], ["Si", 0.0, 0.0, 0.2464], ["Si", 0.25, 0.25, 0.2464], ["Si", 0.0, 0.5, 0.2464], ["Si", 0.25, 0.75, 0.2464], ["Si", 0.5, 0.0, 0.2464], ["Si", 0.75, 0.25, 0.2464], ["Si", 0.5, 0.5, 0.2464], ["Si", 0.75, 0.75, 0.2464], ["Si", 0.125, 0.375, 0.2054], ["Si", 0.375, 0.125, 0.2054], ["Si", 0.125, 0.875, 0.2054], ["Si", 0.375, 0.625, 0.2054], ["Si", 0.625, 0.375, 0.2054], ["Si", 0.875, 0.125, 0.2054], ["Si", 0.625, 0.875, 0.2054], ["Si", 0.875, 0.625, 0.2054], ["Si", 0.0, 0.25, 0.1643], ["Si", 0.25, 0.0, 0.1643], ["Si", 0.0, 0.75, 0.1643], ["Si", 0.25, 0.5, 0.1643], ["Si", 0.5, 0.25, 0.1643], ["Si", 0.75, 0.0, 0.1643], ["Si", 0.5, 0.75, 0.1643], ["Si", 0.75, 0.5, 0.1643], ["Si", 0.125, 0.125, 0.1232], ["Si", 0.375, 0.375, 0.1232], ["Si", 0.125, 0.625, 0.1232], ["Si", 0.375, 0.875, 0.1232], ["Si", 0.625, 0.125, 0.1232], ["Si", 0.875, 0.375, 0.1232], ["Si", 0.625, 0.625, 0.1232], ["Si", 0.875, 0.875, 0.1232], ["Si", 0.0055, 0.9971, 0.0809], ["Si", 0.2518, 0.2489, 0.0813], ["Si", 0.9972, 0.4997, 0.0815], ["Si", 0.2572, 0.7473, 0.0814], ["Si", 0.5001, 0.0015, 0.0817], ["Si", 0.7516, 0.2533, 0.0828], ["Si", 0.4959, 0.5039, 0.0818], ["Si", 0.7561, 0.7476, 0.0815], ["Si", 0.1298, 0.3795, 0.0423], ["Si", 0.377, 0.1274, 0.0384], ["Si", 0.14, 0.876, 0.0394], ["Si", 0.3873, 0.634, 0.0373], ["Si", 0.6288, 0.3848, 0.0428], ["Si", 0.8846, 0.1338, 0.0432], ["Si", 0.6367, 0.8811, 0.0427], ["Si", 0.877, 0.6233, 0.0372], ["Si", 0.0081, 0.2543, 0.0009], ["Si", 0.2966, 0.9673, 0.9963], ["Si", 0.033, 0.7298, 0.0013], ["Si", 0.2357, 0.5212, 0.0003], ["Si", 0.5258, 0.2433, 0.0026], ["Si", 0.7384, 0.0345, 0.0042], ["Si", 0.527, 0.7681, 0.9951], ["Si", 0.7154, 0.5303, 0.997], ["Ga", 0.6724, 0.497, 0.7813], ["Ga", 0.4921, 0.576, 0.8593], ["O", 0.9201, 0.481, 0.5363], ["Ga", 0.2044, 0.9304, 0.5807], ["O", 0.1193, 0.7642, 0.8772], ["O", 0.3287, 0.9511, 0.536], ["Si", 0.3141, 0.6113, 0.6928], ["O", 0.6499, 0.6176, 0.8831], ["Ga", 0.6949, 0.2936, 0.7028], ["Ga", 0.9082, 0.9364, 0.5714], ["Ga", 0.0522, 0.3831, 0.8528], ["O", 0.689, 0.1333, 0.8229], ["O", 0.9013, 0.3461, 0.8213], ["O", 0.2745, 0.0048, 0.9478], ["O", 0.084, 0.1563, 0.9732], ["O", 0.351, 0.4691, 0.6898], ["O", 0.4475, 0.1323, 0.6012], ["O", 0.2383, 0.2166, 0.4528], ["Ga", 0.4444, 0.4097, 0.73], ["Ga", 0.017, 0.0712, 0.5058], ["Ga", 0.0894, 0.1472, 0.9191], ["O", 0.1021, 0.8202, 0.6106], ["Ga", 0.8399, 0.7424, 0.7746], ["Ga", 0.9893, 0.8244, 0.9106], ["O", 0.7844, 0.1471, 0.7003], ["O", 0.6181, 0.1117, 0.4254], ["Si", 0.1799, 0.0878, 0.7019], ["Ga", 0.2814, 0.2601, 0.7856], ["O", 0.4104, 0.1507, 0.8006], ["Ga", 0.3145, 0.3773, 0.914], ["Ga", 0.4971, 0.7641, 0.7887], ["Ga", 0.9026, 0.0626, 0.6713], ["O", 0.4714, 0.7528, 0.5029], ["Ga", 0.4447, 0.0761, 0.5448], ["Ga", 0.1649, 0.921, 0.8612], ["O", 0.4684, 0.4334, 0.8912], ["O", 0.9249, 0.046, 0.617], ["O", 0.7743, 0.2257, 0.4651], ["Ga", 0.1169, 0.5912, 0.7668], ["O", 0.3896, 0.8872, 0.7636], ["O", 0.6253, 0.045, 0.7551], ["Ga", 0.373, 0.9863, 0.8109], ["Ga", 0.9384, 0.4621, 0.5893], ["O", 0.7299, 0.4668, 0.9511], ["Si", 0.107, 0.6902, 0.6329], ["Ga", 0.5711, 0.1997, 0.7828], ["Ga", 0.6017, 0.3846, 0.9239], ["O", 0.2395, 0.6601, 0.6536], ["O", 0.9292, 0.1498, 0.769], ["O", 0.1577, 0.9427, 0.71], ["O", 0.4045, 0.8655, 0.9916], ["O", 0.9824, 0.4306, 0.4509], ["O", 0.8944, 0.9368, 0.7104], ["O", 0.4976, 0.3062, 0.9587], ["Ga", 0.2318, 0.2757, 0.5031], ["O", 0.5496, 0.7448, 0.5979], ["O", 0.9783, 0.8037, 0.9632], ["O", 0.3548, 0.6698, 0.8599], ["Ga", 0.2003, 0.6114, 0.8614], ["O", 0.258, 0.3803, 0.6056], ["O", 0.9639, 0.31, 0.6082], ["O", 0.4936, 0.089, 0.9158], ["O", 0.1859, 0.1594, 0.7469], ["O", 0.064, 0.9592, 0.5468], ["O", 0.2861, 0.4463, 0.9622], ["Ga", 0.6853, 0.7684, 0.9067], ["Ga", 0.7528, 0.2823, 0.841], ["O", 0.6924, 0.9272, 0.8833], ["Ga", 0.0353, 0.8327, 0.7133], ["O", 0.3376, 0.8978, 0.6193], ["O", 0.1935, 0.4495, 0.8819], ["O", 0.9995, 0.2669, 0.8944], ["O", 0.6214, 0.612, 0.538], ["O", 0.5422, 0.529, 0.4542], ["Ga", 0.5215, 0.9348, 0.7279], ["O", 0.5753, 0.5195, 0.7358], ["O", 0.0108, 0.737, 0.7602], ["O", 0.8757, 0.8768, 0.4243], ["O", 0.5424, 0.6119, 0.8072], ["O", 0.1319, 0.6244, 0.9861], ["O", 0.7945, 0.656, 0.729], ["Ga", 0.802, 0.0355, 0.7486], ["O", 0.5795, 0.826, 0.9461], ["O", 0.8707, 0.4708, 0.6674], ["O", 0.5958, 0.057, 0.527], ["O", 0.3103, 0.1195, 0.682], ["O", 0.6239, 0.1308, 0.9934], ["O", 0.0399, 0.0282, 0.4543], ["Ga", 0.6191, 0.6592, 0.7082], ["O", 0.1223, 0.618, 0.4252], ["O", 0.5112, 0.9376, 0.6727], ["O", 0.6043, 0.7899, 0.7445], ["O", 0.7765, 0.5284, 0.6001], ["Ga", 0.4552, 0.7922, 0.6407], ["O", 0.7971, 0.6054, 0.8078], ["O", 0.1742, 0.9802, 0.8093], ["O", 0.7734, 0.3775, 0.746], ["O", 0.3488, 0.4022, 0.7751], ["Ga", 0.8772, 0.37, 0.9226], ["O", 0.1038, 0.5482, 0.8198], ["Si", 0.7371, 0.4965, 0.6468], ["O", 0.0166, 0.6988, 0.6758], ["O", 0.0667, 0.231, 0.5154], ["O", 0.2699, 0.2033, 0.9073], ["Ga", 0.0482, 0.1755, 0.6147], ["O", 0.2424, 0.6434, 0.7349], ["O", 0.0495, 0.9898, 0.896], ["Ga", 0.923, 0.3349, 0.7656], ["Ga", 0.4639, 0.6789, 0.5533], ["Ga", 0.3623, 0.8701, 0.486], ["Ga", 0.8196, 0.5974, 0.8632], ["O", 0.3212, 0.9879, 0.8701], ["Ga", 0.9238, 0.5719, 0.7053], ["Ga", 0.0817, 0.1125, 0.7904], ["O", 0.0746, 0.5709, 0.6036], ["O", 0.7229, 0.7308, 0.4577], ["Ga", 0.0163, 0.4006, 0.5032], ["O", 0.8043, 0.9037, 0.7926], ["O", 0.6731, 0.6268, 0.6581], ["Ga", 0.3975, 0.0378, 0.6442], ["O", 0.0607, 0.1413, 0.6756], ["O", 0.5233, 0.8948, 0.8254], ["O", 0.655, 0.3767, 0.6574], ["O", 0.9229, 0.3447, 0.9742], ["O", 0.3803, 0.3792, 0.4231], ["O", 0.8578, 0.0465, 0.527], ["Ga", 0.7122, 0.6828, 0.5801], ["O", 0.6193, 0.6417, 0.9869], ["O", 0.4426, 0.6965, 0.6875], ["Ga", 0.6018, 0.654, 0.4835], ["O", 0.1953, 0.1083, 0.5994], ["O", 0.7315, 0.3058, 0.8958], ["O", 0.8511, 0.7455, 0.8906], ["O", 0.1859, 0.4354, 0.5192], ["Si", 0.3491, 0.0718, 0.9112], ["O", 0.9282, 0.4916, 0.8858], ["O", 0.1392, 0.255, 0.8177], ["O", 0.7698, 0.9976, 0.9574], ["O", 0.5439, 0.2678, 0.7309], ["Ga", 0.7248, 0.1151, 0.5023], ["Ga", 0.3138, 0.2369, 0.5909], ["Ga", 0.68, 0.9628, 0.8289], ["O", 0.0136, 0.4714, 0.7426], ["Ga", 0.2206, 0.5029, 0.571], ["O", 0.4442, 0.9724, 0.4527], ["O", 0.3134, 0.6389, 0.5687], ["O", 0.2453, 0.7932, 0.4577], ["Ga", 0.6227, 0.9957, 0.9304], ["O", 0.8238, 0.8013, 0.5823], ["O", 0.3556, 0.2224, 0.5357], ["O", 0.6257, 0.3576, 0.8116]]}, "structure_after_r2scan": {"lattice_angstrom": [[10.88, 0.0, 0.0], [0.0, 10.88, 0.0], [0.0, 0.0, 33.112]], "sites_fractional": [["Si", 0.9773, 0.9749, 0.412], ["Si", 0.2743, 0.2743, 0.409], ["Si", 0.0187, 0.5097, 0.41], ["Si", 0.2137, 0.7274, 0.4136], ["Si", 0.5063, 0.0159, 0.4113], ["Si", 0.7242, 0.2151, 0.4168], ["Si", 0.4791, 0.4829, 0.4119], ["Si", 0.7658, 0.7708, 0.4131], ["Si", 0.127, 0.3743, 0.368], ["Si", 0.3745, 0.1266, 0.3687], ["Si", 0.1198, 0.8718, 0.3701], ["Si", 0.3702, 0.6285, 0.3725], ["Si", 0.6265, 0.3707, 0.3741], ["Si", 0.8722, 0.1235, 0.3725], ["Si", 0.6203, 0.8735, 0.3713], ["Si", 0.8714, 0.6229, 0.3721], ["Si", 0.9975, 0.2477, 0.3298], ["Si", 0.2477, 0.998, 0.3296], ["Si", 0.9959, 0.7467, 0.3292], ["Si", 0.2515, 0.5023, 0.3288], ["Si", 0.5028, 0.2511, 0.3293], ["Si", 0.7477, 0.9993, 0.3299], ["Si", 0.4973, 0.7487, 0.33], ["Si", 0.7485, 0.4968, 0.3308], ["Si", 0.125, 0.125, 0.2875], ["Si", 0.375, 0.375, 0.2875], ["Si", 0.125, 0.625, 0.2875], ["Si", 0.375, 0.875, 0.2875], ["Si", 0.625, 0.125, 0.2875], ["Si", 0.875, 0.375, 0.2875], ["Si", 0.625, 0.625, 0.2875], ["Si", 0.875, 0.875, 0.2875], ["Si", 0.0, 0.0, 0.2464], ["Si", 0.25, 0.25, 0.2464], ["Si", 0.0, 0.5, 0.2464], ["Si", 0.25, 0.75, 0.2464], ["Si", 0.5, 0.0, 0.2464], ["Si", 0.75, 0.25, 0.2464], ["Si", 0.5, 0.5, 0.2464], ["Si", 0.75, 0.75, 0.2464], ["Si", 0.125, 0.375, 0.2054], ["Si", 0.375, 0.125, 0.2054], ["Si", 0.125, 0.875, 0.2054], ["Si", 0.375, 0.625, 0.2054], ["Si", 0.625, 0.375, 0.2054], ["Si", 0.875, 0.125, 0.2054], ["Si", 0.625, 0.875, 0.2054], ["Si", 0.875, 0.625, 0.2054], ["Si", 0.0, 0.25, 0.1643], ["Si", 0.25, 0.0, 0.1643], ["Si", 0.0, 0.75, 0.1643], ["Si", 0.25, 0.5, 0.1643], ["Si", 0.5, 0.25, 0.1643], ["Si", 0.75, 0.0, 0.1643], ["Si", 0.5, 0.75, 0.1643], ["Si", 0.75, 0.5, 0.1643], ["Si", 0.125, 0.125, 0.1232], ["Si", 0.375, 0.375, 0.1232], ["Si", 0.125, 0.625, 0.1232], ["Si", 0.375, 0.875, 0.1232], ["Si", 0.625, 0.125, 0.1232], ["Si", 0.875, 0.375, 0.1232], ["Si", 0.625, 0.625, 0.1232], ["Si", 0.875, 0.875, 0.1232], ["Si", 0.0032, 0.9985, 0.0808], ["Si", 0.25, 0.2494, 0.0811], ["Si", 0.9965, 0.499, 0.0812], ["Si", 0.2548, 0.7484, 0.0812], ["Si", 0.4996, 0.0015, 0.0818], ["Si", 0.7505, 0.2531, 0.0827], ["Si", 0.495, 0.5032, 0.0817], ["Si", 0.7544, 0.7479, 0.0813], ["Si", 0.1278, 0.3788, 0.041], ["Si", 0.3732, 0.1247, 0.0383], ["Si", 0.1335, 0.8751, 0.039], ["Si", 0.3832, 0.632, 0.0372], ["Si", 0.6248, 0.3808, 0.0423], ["Si", 0.88, 0.1325, 0.0421], ["Si", 0.6336, 0.8803, 0.0424], ["Si", 0.8722, 0.6204, 0.0369], ["Si", 0.0012, 0.256, 0.0005], ["Si", 0.2907, 0.9643, 0.9971], ["Si", 0.0274, 0.7271, 0.0015], ["Si", 0.2318, 0.5219, 0.9997], ["Si", 0.5211, 0.2382, 0.0023], ["Si", 0.7345, 0.031, 0.0032], ["Si", 0.5198, 0.7652, 0.9965], ["Si", 0.7084, 0.528, 0.9969], ["Ga", 0.6499, 0.4955, 0.7805], ["Ga", 0.4766, 0.5751, 0.8594], ["O", 0.891, 0.4778, 0.5334], ["Ga", 0.1805, 0.9328, 0.5786], ["O", 0.102, 0.7594, 0.8762], ["O", 0.3086, 0.9554, 0.5339], ["Si", 0.2914, 0.6082, 0.689], ["O", 0.6342, 0.6171, 0.8824], ["Ga", 0.6725, 0.2917, 0.7023], ["Ga", 0.8832, 0.9371, 0.5693], ["Ga", 0.0326, 0.3777, 0.8522], ["O", 0.6671, 0.1295, 0.8217], ["O", 0.8802, 0.3425, 0.8201], ["O", 0.2642, 0.0034, 0.9487], ["O", 0.0761, 0.1576, 0.9725], ["O", 0.3346, 0.4678, 0.6858], ["O", 0.4186, 0.1369, 0.6], ["O", 0.225, 0.2187, 0.4509], ["Ga", 0.4211, 0.4082, 0.7278], ["Ga", 0.9936, 0.0695, 0.5038], ["Ga", 0.0752, 0.1443, 0.9189], ["O", 0.0804, 0.8202, 0.6083], ["Ga", 0.8205, 0.7378, 0.7745], ["Ga", 0.9751, 0.821, 0.9109], ["O", 0.7595, 0.1449, 0.6984], ["O", 0.6179, 0.109, 0.4269], ["Si", 0.1522, 0.0871, 0.7003], ["Ga", 0.2563, 0.2569, 0.7836], ["O", 0.3872, 0.1501, 0.7983], ["Ga", 0.2994, 0.3749, 0.9129], ["Ga", 0.4759, 0.7627, 0.7885], ["Ga", 0.8751, 0.0594, 0.6697], ["O", 0.4625, 0.7604, 0.5022], ["Ga", 0.4208, 0.0839, 0.5435], ["Ga", 0.1503, 0.9167, 0.8614], ["O", 0.455, 0.4309, 0.8906], ["O", 0.8976, 0.0456, 0.6148], ["O", 0.7689, 0.2321, 0.4644], ["Ga", 0.0992, 0.586, 0.7651], ["O", 0.3669, 0.8868, 0.7631], ["O", 0.6022, 0.0449, 0.7525], ["Ga", 0.3516, 0.9861, 0.8106], ["Ga", 0.9124, 0.462, 0.5865], ["O", 0.719, 0.4633, 0.9505], ["Si", 0.0817, 0.6897, 0.6305], ["Ga", 0.5488, 0.1961, 0.7817], ["Ga", 0.5879, 0.3823, 0.9239], ["O", 0.215, 0.6535, 0.6495], ["O", 0.9053, 0.1458, 0.7675], ["O", 0.1321, 0.9407, 0.7057], ["O", 0.3956, 0.8609, 0.9906], ["O", 0.9662, 0.4318, 0.4474], ["O", 0.8692, 0.9336, 0.7083], ["O", 0.4874, 0.3026, 0.9589], ["Ga", 0.2052, 0.2784, 0.5006], ["O", 0.525, 0.7461, 0.5965], ["O", 0.9672, 0.7971, 0.9632], ["O", 0.3373, 0.6661, 0.8571], ["Ga", 0.1826, 0.6072, 0.8604], ["O", 0.2261, 0.3832, 0.6027], ["O", 0.9372, 0.3088, 0.6042], ["O", 0.4818, 0.0841, 0.9152], ["O", 0.1588, 0.1539, 0.7455], ["O", 0.0397, 0.9591, 0.5451], ["O", 0.2815, 0.4541, 0.9597], ["Ga", 0.6731, 0.7653, 0.9078], ["Ga", 0.7319, 0.2783, 0.8401], ["O", 0.6751, 0.9226, 0.8831], ["Ga", 0.0102, 0.8306, 0.7113], ["O", 0.3137, 0.9015, 0.6169], ["O", 0.1773, 0.4445, 0.8802], ["O", 0.9827, 0.261, 0.8934], ["O", 0.6019, 0.6111, 0.5374], ["O", 0.53, 0.5323, 0.4542], ["Ga", 0.4959, 0.9343, 0.727], ["O", 0.5517, 0.5183, 0.7347], ["O", 0.9891, 0.7317, 0.7573], ["O", 0.8699, 0.8748, 0.4229], ["O", 0.5251, 0.6103, 0.8066], ["O", 0.128, 0.6249, 0.9854], ["O", 0.7714, 0.6556, 0.7281], ["Ga", 0.7788, 0.032, 0.7479], ["O", 0.5702, 0.8249, 0.947], ["O", 0.8523, 0.4744, 0.665], ["O", 0.5732, 0.0789, 0.5261], ["O", 0.2801, 0.123, 0.6792], ["O", 0.6189, 0.1263, 0.9905], ["O", 0.0338, 0.0237, 0.4537], ["Ga", 0.5965, 0.6574, 0.7071], ["O", 0.1179, 0.6153, 0.4235], ["O", 0.484, 0.9397, 0.6713], ["O", 0.5761, 0.788, 0.742], ["O", 0.7523, 0.5274, 0.5985], ["Ga", 0.4302, 0.7961, 0.639], ["O", 0.7787, 0.601, 0.8073], ["O", 0.157, 0.9791, 0.8096], ["O", 0.7532, 0.3792, 0.7438], ["O", 0.3167, 0.4006, 0.7705], ["Ga", 0.8624, 0.3668, 0.9223], ["O", 0.087, 0.5476, 0.8181], ["Si", 0.7168, 0.4957, 0.6458], ["O", 0.9923, 0.6986, 0.6729], ["O", 0.0405, 0.2306, 0.5113], ["O", 0.2574, 0.2008, 0.9066], ["Ga", 0.0202, 0.1752, 0.614], ["O", 0.2178, 0.6396, 0.7306], ["O", 0.0363, 0.986, 0.8965], ["Ga", 0.9012, 0.3323, 0.7645], ["Ga", 0.444, 0.6791, 0.5511], ["Ga", 0.3508, 0.8745, 0.4847], ["Ga", 0.8033, 0.5942, 0.8629], ["O", 0.3052, 0.9864, 0.8704], ["Ga", 0.9018, 0.5709, 0.705], ["Ga", 0.0565, 0.1071, 0.7906], ["O", 0.0471, 0.5744, 0.5995], ["O", 0.7139, 0.7297, 0.4565], ["Ga", 0.9879, 0.3989, 0.5002], ["O", 0.7794, 0.8988, 0.7911], ["O", 0.6508, 0.6255, 0.6567], ["Ga", 0.3721, 0.041, 0.6431], ["O", 0.0327, 0.1407, 0.6737], ["O", 0.5039, 0.8951, 0.8238], ["O", 0.6369, 0.3753, 0.6564], ["O", 0.9172, 0.3467, 0.9731], ["O", 0.3751, 0.3788, 0.4219], ["O", 0.8331, 0.0423, 0.5235], ["Ga", 0.6871, 0.6828, 0.5806], ["O", 0.6134, 0.6398, 0.9858], ["O", 0.4177, 0.6957, 0.684], ["Ga", 0.5911, 0.6577, 0.4831], ["O", 0.1662, 0.1095, 0.5969], ["O", 0.716, 0.3043, 0.8947], ["O", 0.8372, 0.7409, 0.8908], ["O", 0.1568, 0.4369, 0.5166], ["Si", 0.3369, 0.0694, 0.9116], ["O", 0.9123, 0.4866, 0.8845], ["O", 0.1158, 0.2532, 0.8159], ["O", 0.7645, 0.9921, 0.9563], ["O", 0.5213, 0.2674, 0.7295], ["Ga", 0.7038, 0.1213, 0.4994], ["Ga", 0.283, 0.239, 0.5894], ["Ga", 0.6612, 0.9598, 0.8296], ["O", 0.9918, 0.4697, 0.7412], ["Ga", 0.1933, 0.5064, 0.5677], ["O", 0.4358, 0.9752, 0.4515], ["O", 0.2919, 0.6376, 0.5634], ["O", 0.239, 0.791, 0.4564], ["Ga", 0.6122, 0.9936, 0.9315], ["O", 0.7981, 0.8024, 0.5801], ["O", 0.3256, 0.2252, 0.5344], ["O", 0.6059, 0.3532, 0.8096]]}, "definitions": "The barrier for holes is the channel's valence edge less the insulator's, and that for electrons is the insulator's conduction edge less the channel's. By our own rule, the glass's valence edge passes over one filled level for every 20 anions, which in oxides usually puts it 0.2 to 0.7 eV under the highest, and with nitrogen can put it further. Its conduction edge passes over up to as many empty levels that are spread over fewer than ten atoms.", "notes_on_the_results": {"why_null": "Most of this design's stacks have no gap, so charge can cross their interfaces and pin the line-up. The mean barriers are left null, as are those of each stack with no gap."}, "run_times": ["r²SCAN and HSE06 on the channel's crystal in our DFT code (8 atoms): 26 s on 16 vCPUs (Intel Xeon).", "melt, quench and vibrations of the glass with PET-MAD, 6 runs (125 atoms): 2,671 to 3,158 s each on 4 vCPUs (AMD EPYC).", "r²SCAN relaxation of the glass in our DFT code, 6 runs (125 atoms): 157 to 601 s each on 16 vCPUs (AMD EPYC, Intel Xeon).", "levels of the glass in our DFT code, once with HSE06 and twice with dielectric-dependent PBE0, 6 runs (125 atoms): 372 to 672 s each on 16 vCPUs (AMD EPYC).", "melt and quench of the insulator on the channel with PET-MAD, 10 runs (239 atoms): 637 to 1,332 s each on 16 vCPUs (AMD EPYC, Intel Xeon).", "r²SCAN relaxation of the stack in our DFT code, 10 runs (239 atoms): 122 to 452 s each on 16 vCPUs (AMD EPYC, Intel Xeon)."]}